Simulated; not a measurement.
{"formula": "Mn2FePd5", "space_group": "I4/mmm", "property": "Bader charges", "method": {"name": "r²SCAN, with Bader's analysis of the density", "program": "our DFT code", "known_error": "In our tests on over 100 crystals, our DFT code's and VASP's mean charges of an element differed by 0.01 e in the median, and by about 0.3 e at most, in perchlorates, where our DFT code's match a calculation with all the electrons."}, "notes": ["Sites are numbered by element in the order of the structure's list, and are given only where an element's atoms differ by 0.05 e or more.", "A Bader charge is not an oxidation state: in a salt it's usually smaller, and in an alloy it also counts how the atoms share the space.", "Our own script averages the atoms' charges, and gives any maximum of the density on a bond between two like atoms of a non-metal or metalloid to those atoms.", "Electrons between the atoms, as in an electride, count as an atom's unless the density has a maximum there.", "The remaining notes are on the crystal's structure and ground state.", "r²SCAN puts the magnetic metals Cr, Fe and Co too low in energy beside many of their compounds, so one that has been made can seem unstable, most of all where that element is among its competing phases.", "r²SCAN can give a metal moments that are too large, or that the real one lacks, and can choose the wrong order."], "values": {"mean_charges_e": {"Mn": 0.89, "Fe": 0.58, "Pd": -0.47}, "charges_of_unlike_sites_e": {"Pd1": -0.3, "Pd2": -0.52}, "mean_basin_volumes_Å3": {"Mn": 11.0, "Fe": 12.0, "Pd": 16.6}}, "structure": {"cell": {"a": 5.643, "c": 7.335}, "sites": [["Mn", "4c", 0, 0.5, 0], ["Fe", "2a", 0, 0, 0], ["Pd", "2b", 0, 0, 0.5], ["Pd", "8f", 0.25, 0.25, 0.25]], "relaxed_in": "r²SCAN", "starting_structure": "a calculated one from the Alexandria database"}, "ground_state": {"method": "r²SCAN", "program": "our DFT code", "energy_above_hull_meV_per_atom": 61, "magnetic_order": "ferrimagnetic"}, "run_times": {"this_property": ["Our DFT code, r²SCAN single point with Bader charges (8 atoms, 9×9×9 k-mesh, spin-polarised): 67 s on 4 vCPUs (AMD EPYC)."]}}